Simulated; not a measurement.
{"formula": "InP", "space_group": "F-43m", "property": "point defect", "of": {"defect": "Zn on In's site"}, "method": {"name": "r²SCAN+rVV10 supercell at one k-point, searched from several starting structures in PBEsol, corrected for its size, and set against HSE06's band edges, with the energies of the states that are stable or nearly so from a larger supercell of 128 atoms", "program": "VASP 6.6.1, with our DFT code for the band edges and the permittivity, and pydefect 0.10.1 for the correction", "known_error": "Twenty-four acceptors' levels were 0.26 eV from measured ones on average, and mostly too deep; formation energies were 0.5 eV off for Schottky and Frenkel pairs, nearly all in halides, and a like calculation of neutral oxygen vacancies was 0.8 eV off; those tests had no larger supercell, with which 21 acceptors' error fell from 0.22 to 0.16 eV."}, "notes": ["Charges from +1 to −1 were calculated, in a supercell of 54 atoms whose images lie 12.5 Å apart. There, at one mean-value k-point, away from Γ, VASP relaxed eight defect structures with PBEsol, and then, with r²SCAN+rVV10, the best at each charge that the defect held. A relaxation stops, often at its first step in the second functional, once it is predicted to gain under 4 meV more in the first or 8 meV in the second, and that gain is counted. One that runs out of steps may have up to 50 meV left. The size correction (after Kumagai and Oba) uses a static permittivity of 12.5.", "Only the nearest neighbours are listed, so longer bonds may be left out."], "caution": "Some of these results are doubtful; see the notes after them.", "values": {"host_band_gap_eV": 1.42, "stable_charges": [0, -1], "transition_levels": [{"charges": "0/-1", "above_valence_band_eV": 0.04, "below_conduction_band_eV": 1.37, "kind": "shallow acceptor"}], "formation_energy_with_fermi_level_at_valence_band_top_eV": {"0": 0.96, "-1": 1.01}, "formation_energy_with_fermi_level_in_mid_gap_eV": 0.3, "growth_for_these_energies": {"favours_the_defect": "most", "chemical_potentials_from_elements_at_0_K_eV": {"Zn": -0.17, "In": -0.32}, "in_equilibrium_with": ["solid ZnP₂ from the Materials Project", "solid Zn₃P₂ from the Materials Project"]}}, "measured": ["Measured on InP (F-43m): defect level above the valence band 0.046 eV (for Zn, acceptor).", "Measured on InP (F-43m): defect level above the valence band 46.4 meV (for Zn, acceptor, In site).", "Measured on InP (F-43m): defect level above the valence band 47 meV (for Zn, acceptor, cation site, photoluminescence).", "Measured on InP (F-43m): defect level above the valence band 47.3 meV (for Zn, acceptor, luminescence).", "Measured on InP (F-43m): defect level above the valence band 47.3 meV (for Zn, acceptor ionization energy, luminescence)."], "structure": {"cell": {"a": 5.886}, "sites": [["In", "4a", 0, 0, 0], ["P", "4c", 0.25, 0.25, 0.25]], "relaxed_in": "r²SCAN+rVV10", "starting_structure": "a measured one from the Crystallography Open Database"}, "ground_state": {"method": "r²SCAN+rVV10", "program": "our DFT code", "energy_above_hull_meV_per_atom": 0, "magnetic_order": "none"}, "notes_on_the_results": {"notes": ["Aligned by the mean electrostatic potential, HSE06's valence-band top lies 0.23 eV below r²SCAN+rVV10's, and its conduction-band bottom 0.12 eV above r²SCAN+rVV10's, whose gap is 1.06 eV with the supercell's settings. Unless it is said below, a deep level stays put while those edges move, so its depth changes by that edge's shift.", "With r²SCAN+rVV10, VASP also relaxed the states that are stable or nearly so in a larger supercell, of 128 atoms whose images lie 16.6 Å apart, and corrected them likewise. That changed their energies by −0.02 eV at −1. The results include those changes, while the structures and any other state's energy are the first cell's. Counting from the valence-band top, the first cell alone gave (0/−1) shallow, about 0.045 eV from the valence-band top by a hydrogen-like model.", "The level (0/−1) is shallow: no deeper state of its hole was found by a search that began in PBEsol, and a hydrogen-like model with a calculated band mass of 0.52 free-electron masses binds it by roughly 0.045 eV.", "At a charge of −1, it has 4 P at 2.40 Å, where In had 4 P at 2.55 Å.", "With the Fermi level at the valence-band top, the formation energy is 1.97 eV at a charge of +1. By these runs that charge is never stable, and in a larger cell the defect may not keep it.", "With the Fermi level less than 0.41 eV below the conduction-band bottom its energy is below zero, so it would form until it had pushed the Fermi level back.", "The remaining notes are on the crystal's structure and ground state.", "At its size, the gap in r²SCAN+rVV10 is typically 20 to 40% too narrow, by our tests, and can be under half the real one."]}, "run_times": {"this_property": ["Our DFT code, r²SCAN single point, 2 runs (2 atoms): 2 s (6×6×6 k-mesh) and 3 s (9×9×9 k-mesh) on 4 vCPUs (Intel Xeon).", "Our DFT code, r²SCAN single point with band energies, 3 runs (2 atoms): from 4 s (7×7×7 k-mesh, bands at 4 k-points) to 7 s (6×6×6 k-mesh, bands at 45 k-points) on 4 vCPUs, summing to 17 s.", "Our DFT code, HSE06 single point with band energies (2 atoms, 7×7×7 k-mesh, bands at 2 k-points): 11 s on 16 vCPUs (AMD EPYC).", "Our DFT code, r²SCAN DFPT Γ-point phonons, permittivity and Born charges with their ground state (2 atoms, 432 k-points, 2,000-point k-mesh for the density and further k-points of its own for the field's response): 14 s on 4 vCPUs (AMD EPYC).", "pydefect, finite-size charge corrections, 8 runs: 2 to 3 s each on 4 vCPUs (Intel Xeon), summing to 18 s.", "Its runs, timed or not, include those on the perfect crystal, and any on an element, but not those behind its hull of competing phases."]}}